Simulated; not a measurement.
{"formula": "Cu3(SeO3)2Br2", "space_group": "C2/m", "property": "lattice thermal conductivity", "of": {"temperature_K": 600}, "method": {"name": "the phonons' Boltzmann equation with three-phonon, four-phonon and isotope scattering but none by spins, and wave-like tunnelling between branches, on forces from r²SCAN+rVV10", "program": "The DFT code, phono3py 4.13 and FourPhonon 1.3, with our own scripts for the force constants", "known_error": "In our tests near 300 K, some in PBEsol, crystals that were too anharmonic for this method or had imaginary modes came out at 0.3 to 4 times the measured value."}, "notes": ["The crystal is taken as perfectly ordered, and any mixing of its elements on one kind of site, as in a solid solution, would usually lower the conductivity, and greatly if their masses differ widely.", "The forces are those of the antiferromagnetic state that was calculated, at 0 K. Heat that the spins carry is left out, and so is their scattering of phonons. That scattering would lower the lattice's part, above all where the spins are disordered. In our test at 300 K, MnF₂, MnO and MnTe, and NiO and Fe₂O₃ with a U, came out at 0.7 to 1.4 times their measured conductivities, but Cr₂O₃ at 3.4 times.", "An element's sites are numbered in the order in which the structure lists them.", "Wavevectors q are in the reciprocal axes of the conventional cell.", "The remaining notes are on the crystal's structure and ground state.", "Without a U, the gap in r²SCAN+rVV10 of a compound with moments on an open d shell can be several times too narrow.", "r²SCAN+rVV10 can choose the wrong magnetic order, or give one to a crystal that really has none."], "caution": "Some of these results are doubtful; see the notes after them.", "structure": {"cell": {"a": 9.035, "b": 6.17, "c": 7.97, "beta": 108.84}, "sites": [["Cu", "2a", 0, 0, 0], ["Cu", "4i", 0.4036, 0, 0.1456], ["Se", "4i", 0.1665, 0, 0.7522], ["Br", "4i", 0.2859, 0, 0.3713], ["O", "4i", 0.3558, 0, 0.8739], ["O", "8j", 0.0882, 0.1915, 0.8648]], "relaxed_in": "r²SCAN+rVV10", "starting_structure": "a calculated one, made by putting other elements into a structure from the Materials Project or the Crystallography Open Database and relaxing it with the learned potential PET-OMat"}, "values": {"conductivity_W_per_m_K": null}, "ground_state": {"method": "r²SCAN+rVV10", "program": "dft", "energy_above_hull_meV_per_atom": 0, "magnetic_order": "antiferromagnetic"}, "notes_on_the_results": {"notes": ["The conductivity isn't settled, since at 600 K the calculated widths of its phonons are on average 11.1% of their frequencies, and we trust this perturbation theory only up to 8%. Without four-phonon scattering, whose calculated rates are unsure once they are so high, the mean width would be 6.4%. The fitted force constants give no imaginary phonon.", "Much of the heat would pass by tunnelling between modes, which this method overestimates in a crystal of weakly bound layers, chains or molecules. The solution itself came to 0.93 W/(m K), as a mean over directions. That and the figures below may be far off, and count as no values. In our tests, crystals that were too anharmonic mostly came out at 0.4 to 0.9 times their measured conductivities, but CuI at 4 times. The force constants were fitted to the forces in 54 randomly displaced supercells, with Born charges found by perturbation theory with PBEsol+U, on the crystal as relaxed in that, with a U of 7 eV on Cu.", "By direction, the solution came to 0.81 W/(m K) along a, 1.62 along b and 0.47 along c, and its principal values are 0.32, 0.84 and 1.62. The lowest lies 14° from the normal to a and b. The lowest isn't settled, since much of it is tunnelling between modes, which this method overestimates across weakly bound layers or chains.", "The heat capacity is 2.40 MJ/(m³ K). In displacements as large as classical thermal motion's, the cubic forces are 23% of the harmonic ones. The strongest bonds set that figure, which says little of a loosely held atom. Over all the modes, most of which carry little heat, the phonons' widths are on average 11.1% of their frequencies, and would be 6.4% without four-phonon scattering. Four-phonon collisions make 30% of the scattering of those that carry the heat.", "Half of the heat is carried by phonons below 41 cm⁻¹, and nine tenths below 171, in a spectrum that reaches 836 and whose widest gap runs from 474 to 532. Half is carried by free paths of over 4.8 nm, in modes that hold 0.76% of the heat capacity. Half is carried by phonons that are faster than 2.0 km/s, and half by those that live longer than 2.5 ps. These medians follow whichever modes still carry the heat, so more scattering can raise them.", "By frequency, in steps of 50 cm⁻¹ from zero, the shares of the heat are 61, 12, 13, 6, 2 and 1%, with 5% above 300. By branch, counted from the lowest at each wavevector, the first 6 carry 19, 17, 27, 3, 2 and 1%, and the other 33 together 32%.", "These are the 8 modes with the largest shares of the heat on this mesh of 630 wavevectors, each with its number of equivalent wavevectors, its frequency, speed and lifetime, and their joint share: branch 3 at q = (0, 1/9, 1/7), ×4, 38 cm⁻¹, 5.4 km/s, 6.5 ps, 6.0%; branch 3 at q = (0, 1/9, 2/7), ×4, 41 cm⁻¹, 4.7 km/s, 5.1 ps, 2.9%; branch 3 at q = (1/5, 1/9, 0), ×4, 42 cm⁻¹, 4.5 km/s, 3.8 ps, 2.6%; branch 3 at q = (0, 0, 1/7), ×2, 18 cm⁻¹, 3.5 km/s, 12 ps, 2.6%; branch 2 at q = (1/5, 0, −1/7), ×2, 19 cm⁻¹, 2.3 km/s, 21 ps, 2.4%; branch 1 at q = (0, 0, 1/7), ×2, 6 cm⁻¹, 1.3 km/s, 61 ps, 1.9%; branch 3 at q = (1/5, 1/9, 1/7), ×4, 40 cm⁻¹, 4.2 km/s, 3.7 ps, 1.9%; branch 3 at q = (1/5, 1/9, −1/7), ×4, 45 cm⁻¹, 4.4 km/s, 2.5 ps, 1.6%. The modes nearest Γ also stand for the longer waves that the mesh misses, so their shares, and those of the lowest frequencies, depend on the mesh. The four-phonon rates are sampled at random, so the lifetime and share of a mode that is scattered mostly that way can be far off.", "It would be 43% higher without four-phonon scattering, the same with one isotope of each element, and the same by relaxation times. Tunnelling between modes gives 37% of it, or 0.34 W/(m K), which is left out of the shares of the heat above. Our own correction for the longest sound waves, which phono3py's mesh samples poorly, gives 8% of the conductivity. In grains of 100 nm, whose walls scatter every phonon, it is 0.86 W/(m K), or 92% as much. That includes 0.34 W/(m K) of tunnelling, which was calculated again with the walls' scattering added to the modes' widths. Of the heat in those grains, tunnelling aside, half is carried below 43 cm⁻¹ and nine tenths below 180, and the lowest three branches carry 59%. Tunnelling isn't calculated again for the mean values without four-phonon scattering and with one isotope of each element, but is held at 0.34 W/(m K).", "By the fitted force constants, the lowest optical mode at Γ is 52 cm⁻¹, with 66% of its kinetic energy on Br and 28% on Cu (21% on Cu1); and the lowest mode of the waves that double the cell, at q = (0, 0, 1/2), is 16 cm⁻¹, moving the atoms mostly along b, with 33% of its kinetic energy on Cu (22% on Cu2 and 10% on Cu1), 32% on Se, 18% on Br and 18% on O (11% on O2). Under 40 cm⁻¹ the fit can be off by tens of cm⁻¹, and can hide a weak instability. A mode can be low because its atoms are heavy, so these shares needn't show which atom is held most loosely.", "At 600 K its phonons are strongly damped. Heat then also shifts their frequencies, which is left out, and can change the value by a third or more.", "In its harmonic spectrum, by frozen waves, a mode at Γ or on the zone's boundary is too soft, beside the calculation's noise, to be sure of its frequency or that it's real."]}, "run_times": {"this_property": ["Drawing of randomly displaced supercells: 2 s on 4 vCPUs (Intel Xeon).", "r²SCAN+rVV10 single point, 58 runs (spin-polarised): from 28 s (104 atoms, 4 k-points) to 5.0 min (130 atoms, 2×2×2 k-mesh) on 16 vCPUs, summing to 94 min.", "PBEsol+U single point, 2 runs (26 atoms, 24 k-points, spin-polarised): 39 to 40 s each on 4 vCPUs (Intel Xeon).", "PBEsol+U search for the lowest filling of the orbitals (26 atoms, 8 k-points, spin-polarised, light settings): 55 s on 4 vCPUs (Intel Xeon).", "PBEsol+U relaxation, 3 runs (26 atoms, spin-polarised): from 13 s (90 k-points, 2 steps) to 82 s (48 k-points, 12 steps) on 16 vCPUs, summing to 1.9 min.", "PBEsol+U single point with band energies, 3 runs (26 atoms, 90 k-points, spin-polarised): from 32 s (bands at 10 k-points) to 54 s (bands at 20 k-points) on 16 vCPUs, summing to 2.1 min.", "PBEsol+U DFPT permittivity and Born charges with their ground state (26 atoms, 54 k-points, further k-points of its own for the field's response, spin-polarised): 6.9 min on 16 vCPUs (AMD EPYC).", "phono3py and FourPhonon, phonon Boltzmann transport with three-phonon scattering and randomly sampled four-phonon processes, after a fit of force constants to given forces (13 atoms, 630 three-phonon q-points): 5.2 min on 16 vCPUs (AMD EPYC).", "Together these used 30 vCPU-hours."]}}